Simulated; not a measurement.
{"formula": "NaS2", "space_group": "I-42d", "property": "electronic permittivity and Born charges", "method": {"name": "HSE06 perturbation theory, with the ions held, on the structure from r²SCAN", "program": "dft", "known_error": "In our tests of HSE06 on 19 crystals without moments, the electronic permittivity was typically 2% from the measured one, and at worst 35% too low."}, "notes": ["The indices and the reflectance, at normal incidence, hold well below the gap and above the vibrations, and the polarisability is by Clausius and Mossotti's relation. A single permittivity is a mean over directions, and the single index and the reflectance follow from the mean electronic permittivity. The principal indices are listed lowest first, and the birefringence is their spread.", "Tensors have x along a and y in the plane of a and b, and a Born tensor is that of the atom at its site's listed position, with a row for each direction of the field. An element's sites are numbered in the structure's order.", "The structure's stability wasn't tested in HSE06.", "The remaining notes are on the crystal's structure and ground state.", "The gap in r²SCAN is typically 20 to 30% too narrow, by our tests."], "structure": {"cell": {"a": 9.622, "c": 11.714}, "sites": [["Na", "8c", 0, 0, 0.1747], ["Na", "8d", 0.2708, 0.25, 0.125], ["S", "16e", 0.0325, 0.2531, 0.2968], ["S", "16e", 0.1171, 0.6468, 0.6483]], "relaxed_in": "r²SCAN", "starting_structure": "a measured one from the Crystallography Open Database"}, "values": {"electronic_permittivity": 4.0, "refractive_index": 2.0, "principal_refractive_indices": [1.873, 2.06, 2.06], "birefringence": 0.187, "reflectance_below_the_gap": 0.111, "electronic_polarisability_Å3_per_formula_unit": 8.09, "electronic_permittivity_tensor": [[4.24, 0, 0], [0, 4.24, 0], [0, 0, 3.51]], "born_charges_e": [{"site": "Na1", "mean": 1.16, "tensor": [[1.14, 0.35, 0], [-0.12, 1.16, 0], [0, 0, 1.18]]}, {"site": "Na2", "mean": 1.19, "tensor": [[0.96, 0, 0], [0, 1.34, 0.14], [0, -0.13, 1.26]]}, {"site": "S1", "mean": -1.16, "tensor": [[-1.19, 0.28, -0.15], [-0.17, -1.2, 0.14], [0.12, 0.14, -1.09]]}, {"site": "S2", "mean": -0.01, "tensor": [[-0.08, -0.51, -0.25], [-0.43, 0.17, 0.38], [-0.33, 0.02, -0.13]]}]}, "ground_state": {"method": "r²SCAN", "program": "dft", "energy_above_hull_meV_per_atom": 0, "magnetic_order": "none"}, "run_times": {"this_property": ["HSE06 single point (24 atoms, 2×2×2 k-mesh): 30 s on 16 vCPUs (Intel Xeon).", "HSE06 DFPT permittivity and Born charges with their ground state (24 atoms, 2×2×2 k-mesh, further k-points of its own for the field's response): 77 s on 32 vCPUs (Intel Xeon).", "Together these used 49 vCPU-minutes."]}}